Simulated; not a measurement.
{"formula": "Zr2RuPtSb2", "space_group": "I-42d", "property": "dielectric response", "method": {"name": "r²SCAN perturbation theory, at 0 K", "program": "dft"}, "notes": ["In our tests on crystals that have gaps under 1.5 eV and no Pb or Bi, the electronic permittivity was up to 40% off.", "The indices and the reflectance, at normal incidence, hold well below the gap and above the vibrations, and the polarisability is by Clausius and Mossotti's relation. A single permittivity is a mean over directions, and the single index and the reflectance follow from the mean electronic permittivity. The principal indices are listed lowest first, and the birefringence is their spread.", "Tensors have x along a and y in the plane of a and b, and a Born tensor is that of the atom at its site's listed position, with a row for each direction of the field.", "The listed frequencies are harmonic, at Γ and transverse, with each degenerate set given once. Stability away from Γ wasn't calculated.", "The static permittivity is for a cell that keeps its shape, so it leaves out any part from a piezoelectric strain.", "The values leave out spin–orbit coupling.", "The remaining notes are on the crystal's structure and ground state.", "The gap in r²SCAN is typically 20 to 30% too narrow, by our tests."], "caution": "Some of these results are doubtful; see the notes after them.", "structure": {"cell": {"a": 6.347, "c": 12.655}, "sites": [["Zr", "8d", 0.2464, 0.25, 0.125], ["Ru", "4a", 0, 0, 0], ["Pt", "4b", 0, 0, 0.5], ["Sb", "8d", 0.7597, 0.25, 0.125]], "relaxed_in": "r²SCAN", "starting_structure": "a calculated one from the Open Quantum Materials Database"}, "values": {"static_permittivity": 23.5, "electronic_permittivity": 16.0, "ionic_permittivity": 7.44, "refractive_index": 4.01, "principal_refractive_indices": [4.005, 4.005, 4.008], "birefringence": 0.004, "reflectance_below_the_gap": 0.361, "electronic_polarisability_Å3_per_formula_unit": 25.4, "static_permittivity_tensor": [[23.3, 0, 0], [0, 23.3, 0], [0, 0, 23.9]], "electronic_permittivity_tensor": [[16.0, 0, 0], [0, 16.0, 0], [0, 0, 16.1]], "born_charges_e": [{"site": "Zr", "mean": 3.08, "tensor": [[3.0, 0, 0], [0, 3.13, 0.5], [0, 0.62, 3.09]]}, {"site": "Ru", "mean": -6.61, "tensor": [[-6.62, 0.41, 0], [-0.41, -6.62, 0], [0, 0, -6.58]]}, {"site": "Pt", "mean": -3.51, "tensor": [[-3.5, -0.19, 0], [0.19, -3.5, 0], [0, 0, -3.52]]}, {"site": "Sb", "mean": 1.98, "tensor": [[2.06, 0, 0], [0, 1.93, 0.14], [0, 0.22, 1.96]]}], "infrared_active_frequencies_cm-1": [106, 113, 125, 128, 131, 155, 178, 182, 187, 191, 205, 214, 216, 219], "permittivity_that_each_adds": [0.0, 0.03, 0.0, 0.29, 0.17, 0.24, 0.94, 0.26, 0.23, 0.02, 1.83, 1.6, 0.21, 1.64], "other_optical_frequencies_cm-1": [108, 112, 115, 121, 127, 195, 221, 227, 230, 231], "highest_polar_longitudinal_frequency_cm-1": 252}, "ground_state": {"method": "r²SCAN", "program": "dft", "energy_above_hull_meV_per_atom": 0, "magnetic_order": "none"}, "notes_on_the_results": {"notes": ["The k-mesh may be coarse for the vibrations. It wasn't refined further, since a small error in their forces would change the static permittivity by under 4%.", "Of the 7.44 that the ions add to the mean permittivity, 1.83 comes from the vibration at 205 cm⁻¹ (kinetic energy 57% Zr and 35% Ru), 1.64 from that at 219 cm⁻¹ (44% Ru, 37% Zr and 18% Sb) and 1.60 from that at 214 cm⁻¹ (57% Zr, 24% Ru and 15% Sb). The lowest vibration that adds 0.1 or more is at 128 cm⁻¹ (39% Zr, 35% Sb and 24% Pt), and adds 0.29. The polar vibrations' mean frequency, weighted by what each adds and taken over inverse squares, is 193 cm⁻¹.", "The lowest optical vibration's kinetic energy is 75% Pt and 20% Sb, and the highest one's 68% Zr and 32% Sb."], "on_the_method": {"known_error": "In our tests against measurements, in r²SCAN, electronic permittivities over 5, in transition metals' compounds, were typically 16% too high (12 crystals), and static ones from 20 to 40 were 16% off (20, mostly measured at room temperature)."}}, "run_times": {"this_property": ["r²SCAN DFPT Γ-point phonons, permittivity and Born charges with their ground state (12 atoms, 75 k-points, further k-points of its own for the field's response): 34 s on 16 vCPUs (AMD EPYC)."]}}